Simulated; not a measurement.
{"formula": "Ba2Sn3Bi2", "space_group": "C2/m", "property": "plasma frequency and Fermi velocity", "method": {"name": "r²SCAN+rVV10", "program": "The DFT code and BoltzTraP2 26.3.1", "known_error": "In our tests on 28 metals, its plasma frequencies missed the measured ones by 13% in the median and were mostly too high, most of all in the magnets Fe and FeSn, at 1.7 and 2.6 times the measured."}, "notes": ["BoltzTraP2 interpolated the bands from 642 irreducible k-points. The sums over the Fermi surface are at 300 K, without spin–orbit coupling. The plasma frequency is Drude's, unscreened. All electrons are taken to have one mean free path λ, which isn't calculated. Correlations that make electrons heavier are left out."], "structure": {"cell": {"a": 12.193, "b": 5.445, "c": 7.473, "beta": 102.65}, "sites": [["Ba", "4i", 0.3489, 0, 0.2323], ["Sn", "2a", 0, 0, 0], ["Sn", "4i", 0.0992, 0, 0.4183], ["Bi", "4i", 0.3599, 0, 0.753]], "relaxed_in": "r²SCAN+rVV10", "starting_structure": "a calculated one from the Alexandria database"}, "values": {"plasma_frequency_eV": 3.73, "rms_fermi_velocity_1e5_m_per_s": 6.03, "resistivity_times_mean_free_path_1e-16_ohm_m2": 23.5, "lowest_plasma_frequency_eV": 1.94, "highest_plasma_frequency_eV": 5.43, "resistivity_times_mean_free_path_along_best_axis_1e-16_ohm_m2": 12.2, "resistivity_times_mean_free_path_along_worst_axis_1e-16_ohm_m2": 65.5}, "ground_state": {"method": "r²SCAN+rVV10", "program": "dft", "energy_above_hull_meV_per_atom": 94, "magnetic_order": "none"}, "notes_on_the_results": {"notes": ["The plasma frequency is 5.43 eV along b, 2.92 at 22° from the normal to the ab plane and 1.94 at 5° from [10−1], with a root mean square of 3.73. On their own k-mesh, these sums have 0.51 states per eV and atom at the Fermi level.", "The resistivity times λ is 12.2 × 10⁻¹⁶ Ω m² along b, 32.9 at 16° from the normal to the ab plane and 65.5 at 16° from a, with a harmonic mean of 23.5."]}, "run_times": {"this_property": ["r²SCAN+rVV10 single point with band energies, 5 runs (7 atoms, 192 k-points): from 10 s (bands at 262 k-points) to 33 s (bands at 642 k-points) on 16 vCPUs, summing to 1.8 min.", "BoltzTraP2, band interpolation and Boltzmann transport, 3 runs (7 atoms, 4 bands): from 4 s (86 irreducible k-points) to 6 s (642 irreducible k-points) on 4 vCPUs, summing to 14 s.", "Together these used 29 vCPU-minutes."]}}